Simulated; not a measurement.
{"formula": "CsPbF3", "space_group": "R3c", "property": "relaxed structure and formation energy", "method": {"name": "r²SCAN", "program": "dft", "known_error": "On oxides and halides in our tests, it missed measured formation enthalpies by 0.07 eV per atom and volumes by 1% on average. Its competing phases and elements may have used one too. Put on one zero, their energies agreed within 0.13 meV per atom in nine of ten, but about one magnetic run in fifty ended in another state."}, "notes": ["A learned potential took the relaxation's first steps, and DFT finished it. No distortion of lower symmetry was looked for, except any that an order of spins or orbitals brings, so the crystal may be unstable against one.", "The values with spin–orbit coupling rest on a further run, with no atom moved. All the others leave it out. In our tests on four compounds of Pb, formation energies lay 0.12 eV per atom below measured enthalpies on average without the coupling, and 0.03 below with it.", "The hull is built from a list of measured and predicted phases of these elements, in the same method. Most of those were relaxed by a learned potential and then loosely by DFT, which in a few left the potential's cell as it was.", "Without spin–orbit coupling, which lowers free atoms of Tl, Pb, Bi and Po, the cohesive energy is too high.", "The formation energy is relative to bcc Cs, fcc Pb and F₂ molecules.", "Without spin–orbit coupling, the gap in r²SCAN of a halide of Tl or Pb is typically about 10% too narrow.", "With spin–orbit coupling a gap in r²SCAN is usually too narrow, so it needn't be nearer the real one than the gap without."], "structure": {"cell": {"a": 6.911, "c": 16.019}, "sites": [["Cs", "6a", 0, 0, 0], ["Pb", "6a", 0, 0, 0.2495], ["F", "18b", 0.04, 0.4622, 0.008]], "relaxed_in": "r²SCAN", "before_relaxation": {"source": "a measured one from the Crystallography Open Database", "space_group": "R3c", "cell": {"a": 6.85, "c": 16.12}, "sites": [["Cs", "6a", 0, 0, 0], ["Pb", "6a", 0, 0, 0.2496], ["F", "18b", 0.0327, 0.4681, 0.0072]]}}, "values": {"formation_energy_eV_per_atom": -2.706, "energy_above_hull_meV_per_atom": 0, "cohesive_energy_eV_per_atom": 3.93, "band_gap_eV": 4.1, "gap_is_direct": false, "least_direct_gap_eV": 4.12, "density_g_per_cm3": 5.97, "volume_Å3_per_atom": 22.09, "magnetic_order": "none", "formation_energy_with_spin_orbit_eV_per_atom": -2.636, "band_gap_with_spin_orbit_eV": 3.08, "least_direct_gap_with_spin_orbit_eV": 3.1, "dimensions_of_bonding": 3, "is_polar": true, "nearest_neighbours_Å": {"Pb–F": 2.32, "Cs–F": 3.07}, "neighbours": {"Cs": "9 F (3 at 3.07, 3 at 3.12 and 3 at 3.60 Å) [3 more F at 3.86 Å]", "Pb": "6 F (3 at 2.32 and 3 at 2.57 Å)", "F": "2 Pb at 2.32 and 2.57 Å (158° apart) and 3 Cs (1 at 3.07, 1 at 3.12 and 1 at 3.60 Å)"}, "shortest_distances_of_other_pairs_Å": {"Cs–Pb": 4.0}, "lowest_mixture_of_other_formulas": [{"formula": "Cs4Pb3F10", "space_group": "I4/mmm", "share_of_atoms": 0.85, "formation_energy_eV_per_atom": -2.715, "structure_is_from": "Alexandria"}, {"formula": "PbF2", "space_group": "Fm-3m", "share_of_atoms": 0.15, "formation_energy_eV_per_atom": -2.557, "structure_is_from": "the Materials Project"}], "energy_above_that_mixture_meV_per_atom": -15}, "measured": ["Measured at an unlisted temperature: a = 6.850 Å and c = 16.120 Å (Berastegui et al., Journal of Physics: Condensed Matter 13, 5077, 2001; COD 1525672). The relaxed volume is 1.1% larger. In the measured cell, the relaxed fractional coordinates put every atom within 0.08 Å of its measured place.", "Measured on CsPbF3 (Pm-3m): density 6 g/cm³.", "Measured: volume 21.84 Å³/atom (diffraction)."], "notes_on_the_results": {"notes": ["Through its 6 F, Pb shares corners with 6 Pb (Pb–F–Pb 158°). That count leaves out Cs.", "Another structure of this formula, one built by analogy with a form of CsSnF₃, in space group Pnma, lies 3 meV per atom below the crystal, which counts as a tie, and its volume is about 2% smaller.", "The relaxed crystal is itself among the listed phases, one from the Materials Project, and the Materials Project or the COD lists a sample in its space group.", "No moments survive from a start with parallel spins.", "The band gap is indirect, from Γ to a point near k = (0.06, 0.05, 0.03). At their nearest, the two edges' k-points lie 0.09 Å⁻¹ apart. The least direct gap lies at Γ. Here k is in the reciprocal axes of the conventional cell."]}, "run_times": {"relaxation_and_ground_state": ["r²SCAN single point, 2 runs (10 atoms): 4 s (3×3×3 k-mesh) and 14 s (50 k-points, spin-polarised) on 4 vCPUs (Intel Xeon).", "r²SCAN single point (10 atoms, 6×6×6 k-mesh): 4 s on 16 vCPUs (AMD EPYC).", "r²SCAN relaxation (10 atoms, 50 k-points, 6 steps): 10 s on 4 vCPUs (AMD EPYC).", "r²SCAN single point with band energies, 4 runs (10 atoms, 50 k-points): from 6 s (bands at 11 k-points) to 18 s (bands at 60 k-points) on 4 vCPUs, summing to 36 s.", "r²SCAN+SOC single point with band energies (10 atoms, 3×3×3 k-mesh, bands at 9 k-points): 10 s on 4 vCPUs (AMD EPYC 9R45).", "r²SCAN+SOC single point with band energies (10 atoms, 3×3×3 k-mesh, with a search for the band edges over many further k-points): 3 s on one H100 GPU.", "Together these used 6.0 vCPU-minutes and 3 s of an H100."]}}